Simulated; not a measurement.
{"formula": "RbAgMnBr6", "space_group": "P312", "property": "Bader charges", "method": {"name": "r²SCAN+U+rVV10 (U = 1.7 eV on Mn), with Bader's analysis of the density", "program": "our DFT code", "known_error": "In our tests on over 100 crystals, our DFT code's and VASP's mean charges of an element differed by 0.01 e in the median, and by about 0.3 e at most, in perchlorates, where our DFT code's match a calculation with all the electrons."}, "notes": ["A Bader charge is not an oxidation state: in a salt it's usually smaller, and in an alloy it also counts how the atoms share the space.", "Our own script averages the atoms' charges, and gives any maximum of the density on a bond between two like atoms of a non-metal or metalloid to those atoms.", "The remaining notes are on the crystal's structure and ground state.", "r²SCAN+U+rVV10 can choose the wrong magnetic order, or give one to a crystal that really has none."], "caution": "The crystal's structure or ground state is in some doubt; see the notes after the results.", "values": {"mean_charges_e": {"Rb": 0.86, "Ag": 0.73, "Mn": 1.38, "Br": -0.5}, "mean_basin_volumes_Å3": {"Rb": 29.7, "Ag": 16.6, "Mn": 11.7, "Br": 38.6}}, "structure": {"cell": {"a": 6.858, "c": 7.447}, "sites": [["Rb", "1a", 0, 0, 0], ["Ag", "1d", "1/3", "2/3", 0.5], ["Mn", "1f", "2/3", "1/3", 0.5], ["Br", "6l", 0.3774, 0.0034, 0.7081]], "relaxed_in": "r²SCAN+U+rVV10 (U = 1.7 eV on Mn)", "starting_structure": "a calculated one from the Alexandria database"}, "ground_state": {"method": "r²SCAN+U+rVV10", "program": "our DFT code", "energy_above_hull_meV_per_atom": 109, "magnetic_order": "ferrimagnetic", "kind_of_order_is_decided_in_this_method": false}, "notes_on_the_results": {"notes": ["The basins leave out 5% of the cell, where the density is under 0.001 electrons per bohr³.", "The remaining notes are on the crystal's structure and ground state.", "The magnetic order is undecided, since the lowest states are too close to rank with confidence.", "The crystal has moments on Ag, which has no U, and in our tests on such compounds so narrow a gap in r²SCAN+U+rVV10 was typically a seventh of HSE06's."]}, "run_times": {"this_property": ["Our DFT code, r²SCAN+U+rVV10 single point with Bader charges (9 atoms, 150 k-points, spin-polarised): 2.6 min on 4 vCPUs (Intel Xeon)."]}}